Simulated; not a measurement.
{"formula": "Pt2RhSb", "space_group": "Cmmm", "property": "orbital make-up of the electronic states", "method": {"name": "r²SCAN, with Löwdin's projections of the states", "program": "our DFT code", "known_error": "In our tests on 61 crystals, our DFT code and VASP agreed within 0.05 eV on a centre and 1 point on a share nine times in ten, but another choice of orbitals often changes a share by 10 to 60% of itself, and typically moves a centre by 0.1 eV, or by 0.3 for an early metal's d and 0.7 for a metal's p."}, "notes": ["Our DFT code projects the states on free atoms' orbitals, made orthogonal by Löwdin's method, and our own script averages over energy, so counts and shares are approximate.", "A shell's centre is the mean energy of the middle 80% of its filled states, over all its element's atoms, and its marks are the means around their 10% and 90% points. Its count includes its share of the bonds, so a formally empty shell has one too.", "Energies are from the Fermi level, and states are counted down to −12 eV, or −17 for Sb 5s and Sb 5p. A shell may have gaps between its marks, so its centre is a mean and needn't be a level. Weight in a distant band can pull a mark far out, and the centre too.", "Densities of states are of both spins, and are converged to about 5%, except beside narrow peaks and in dips. Those at the Fermi level are averaged over about 0.1 eV, so beside a steep edge they take in its tail.", "The rest of the states lies in shells that aren't named, such as most elements' outer s, or in no orbital, as between the atoms. Most metals' empty p shells aren't projected on, so their neighbours' counts and shares take in part of that weight.", "These states are calculated without spin–orbit coupling, which would split Pt 5d and Sb 5p."], "caution": "The crystal's structure or ground state is in some doubt; see the notes after the results.", "structure": {"cell": {"a": 5.401, "b": 6.504, "c": 3.729}, "sites": [["Pt", "4e", 0.25, 0.25, 0], ["Rh", "2c", 0.5, 0, 0.5], ["Sb", "2d", 0, 0, 0.5]], "relaxed_in": "r²SCAN", "starting_structure": "a calculated one from the Alexandria database"}, "values": {"filled_shells": {"Pt 5d": {"electrons_per_atom": 9.0, "centre_eV": -3.64, "lower_mark_eV": -6.0, "upper_mark_eV": -1.3}, "Rh 4d": {"electrons_per_atom": 8.4, "centre_eV": -2.43, "lower_mark_eV": -5.3, "upper_mark_eV": -0.9}, "Sb 5s": {"electrons_per_atom": 1.6, "centre_eV": -10.32, "lower_mark_eV": -12.3, "upper_mark_eV": -1.9}, "Sb 5p": {"electrons_per_atom": 3.0, "centre_eV": -5.64, "lower_mark_eV": -7.6, "upper_mark_eV": -2.2}}, "states_at_the_fermi_level_per_eV_per_atom": 0.32, "mean_states_per_eV_per_atom_in_ranges_from_the_fermi_level": {"−1.5 to 0 eV": 1.01, "−0.3 to 0 eV": 0.34, "0 to 0.3 eV": 0.47, "0 to 1.5 eV": 0.56}, "shares_at_the_fermi_level_percent": {"Rh 4d": 41, "Pt 5d": 38, "Sb 5p": 7, "Sb 5s": 3, "the rest": 12}, "states_at_the_fermi_level_per_eV_per_atom_of_its_element": {"Pt 5d": 0.25, "Rh 4d": 0.53, "Sb 5s": 0.034, "Sb 5p": 0.087}}, "ground_state": {"method": "r²SCAN", "program": "our DFT code", "energy_above_hull_meV_per_atom": 83, "magnetic_order": "none"}, "notes_on_the_results": {"notes": ["Within 1.5 eV of the Fermi level the density of states, per eV and atom and averaged over about 0.1 eV, is highest (2.36) at −1.30 eV. It stays above half of that from −2.23 to −1.02 eV, which reaches beyond those 1.5 eV. Within 1.5 eV of the Fermi level it is lowest (0.32) at −0.05 eV.", "The remaining notes are on the crystal's structure and ground state.", "Started from a learned potential's guess instead, DFT relaxes the crystal into another form, with space group P4/mmm and 16.06 Å³ per atom, which is 19 meV per atom lower, and which the energy above the hull doesn't count."]}, "run_times": {"this_property": ["Our DFT code, r²SCAN single point with density of states (4 atoms, 810 k-points, 4,608-point k-mesh for the density of states): 29 s on 4 vCPUs (AMD EPYC)."]}}